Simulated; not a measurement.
{"formula": "Y4PdSn8", "space_group": "Pmm2", "property": "optical response and colour of a metal", "method": {"name": "r²SCAN", "program": "dft", "known_error": "In our tests on 21 metals, its reflectance near 633 nm missed the measured one by 4 percentage points in the median, but by 19 to 28 in copper, TiN and AuAl₂, and in an earlier test by 38 in VN."}, "notes": ["The spectrum is that of independent particles, without local fields or spin–orbit coupling. The free electrons' damping isn't calculated, but taken as 0.1 eV. The transitions between bands are smeared by 0.1 eV, and their lifetimes, which would smooth peaks and dips, are left out.", "A reflectance is a flat surface's at normal incidence, and the colour is that of its mirror reflection in daylight. They and ε are means over polarisations. The film is free-standing and has that mean ε, and the sunlight is AM1.5G. The sphere is far smaller than the wavelength, and a value for a range is a mean over photon energy.", "The lowest plasmon is taken as the first energy at which ε₁ rises through zero with an ε₂ under 2, or under 5 if that zero is sharp. The strongest peak of energy loss can lie far higher. Over 8 eV ε₁ often grazes zero, so the plasmon can be many eV wide, and another zero could have counted. Its energy hasn't been tested against measurement."], "values": {"unscreened_plasma_energy_of_free_electrons_eV": 3.84, "least_unscreened_plasma_energy_over_polarisations_eV": 2.21, "polarisation_of_plasmon_and_onset": "along a", "lowest_plasmon_eV": 13.61, "interband_onset_eV": null, "reflectance_percent": {"450 nm": 52, "550 nm": 55, "633 nm": 55, "650 nm": 56}, "permittivity_at_633_nm": {"ε1": -1.3, "ε2": 20}, "interband_ε2": {"0.5 eV": 80, "0.75 eV": 47, "1 eV": 31, "1.25 eV": 27, "1.5 eV": 24, "2 eV": 20, "3 eV": 15, "5 eV": 7.6}, "plasmonic_quality_−ε1/ε2_at_633_nm": 0.06, "colour_CIELAB": {"L*": 79, "a*": 0, "b*": 2, "C*": 2}, "sunlight_absorbed_by_an_opaque_piece_percent": 40, "daylight_through_a_10_nm_film_percent": 23, "width_of_hyperbolic_range_eV": 0.0, "absorption_of_a_small_sphere_in_water_um2_per_um3": {"400 to 700 nm": 15, "700 to 1350 nm": 5.6}, "mean_interband_ε2_from_800_to_2500_nm": 38}, "structure": {"cell": {"a": 4.352, "b": 4.39, "c": 17.416}, "sites": [["Y", "1a", 0, 0, 0], ["Y", "1b", 0, 0.5, 0.4837], ["Y", "1c", 0.5, 0, 0.1983], ["Y", "1d", 0.5, 0.5, 0.6986], ["Pd", "1a", 0, 0, 0.7744], ["Sn", "1a", 0, 0, 0.3432], ["Sn", "1a", 0, 0, 0.6274], ["Sn", "1b", 0, 0.5, 0.1609], ["Sn", "1b", 0, 0.5, 0.862], ["Sn", "1c", 0.5, 0, 0.5178], ["Sn", "1c", 0.5, 0, 0.8635], ["Sn", "1d", 0.5, 0.5, 0.047], ["Sn", "1d", 0.5, 0.5, 0.3374]], "relaxed_in": "r²SCAN", "starting_structure": "a calculated one from the Alexandria database"}, "ground_state": {"method": "r²SCAN", "program": "dft", "energy_above_hull_meV_per_atom": 26, "magnetic_order": "none"}, "notes_on_the_results": {"notes": ["The free electrons' plasma energy is 3.84 eV (4.7 along a, 4.2 along b and 2.2 along c). The plasmon is given for light polarised along a, where the crystal conducts best. With the transitions between bands, the lowest plasmon lies at 13.61 eV, where that polarisation's ε₁ rises through zero and ε₂, with the free electrons' part, is 0.29.", "For light polarised along a, the ε₂ of the transitions between bands is already over 1 at 0.3 eV, the lowest energy that is looked at, so no onset is given. A clear window, in which it stays under 1 just above the plasmon, is looked for only where the plasmon lies under 5 eV.", "At 633 nm, by axis, ε is −3.4 + 21i along a, −2.8 + 20i along b and 2.3 + 20i along c. Depending on the polarisation, it reflects 58% along a, 56% along b and 52% along c, a contrast of 6 points.", "The absorption of a small sphere of it in water has no strong, clear peak between 0.5 and 5 eV, but rises to 70 μm² per μm³ by 5 eV. The sphere's plasmon needs ε₁ near −3.5 and a small ε₂.", "From 1.58 eV to 2.45 eV, ε₁ is negative for one polarisation and positive for another, and that is the widest of several such stretches. But to count as hyperbolic it has to be larger in size than ε₂ in both, and no such range is 0.05 eV wide. Within that stretch it comes nearest at 2.00 eV, where ε is −3.3 + 20i along a, −2.5 + 19i along b and 2.3 + 20i along c."]}, "run_times": {"this_property": ["r²SCAN single point with independent-particle optics (13 atoms, 196 k-points, 98-point k-mesh for the optics, 206 bands, k·p interpolation between the k-points): 3.8 min on 4 vCPUs (AMD EPYC)."]}}